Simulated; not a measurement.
{"property": "core-level binding energies and their shifts (XPS)", "surface": "α-cristobalite SiO₂(101) with 4.9 single silanols per nm²", "species": "What this step leaves on the surface.", "step": "Co-reactant's ligand exchange, on α-cristobalite SiO₂(101) with 4.9 single silanols per nm²: first MoCl₅ binds at O–H and loses Cl as HCl; and in this step NH₃ replaces the grafted group's Cl with NH₂, releasing HCl", "equation": "O–MoCl₄* + NH₃ → O–MoCl₃(NH₂)* + HCl", "notation": "A star marks what is bound to the surface. The atoms before a grafted atom count the surface's hydrogens that its ligands have taken, and it may be bonded to more.", "molecules": ["MoCl₅, molybdenum pentachloride", "NH₃, ammonia", "HCl, hydrogen chloride"], "structure_from": "r²SCAN+rVV10 in our DFT code relaxed it, after a search with a learned potential. In that functional the step's energy is +0.07 eV, where a negative one is downhill. That doesn't show that the step occurs, and the product may have lower forms.", "series": ["Core levels after a step on several surfaces: first MoCl₅ binds at X–H and loses Cl as HCl; and in this step NH₃ replaces the grafted group's Cl with NH₂, releasing HCl, changing the surface", "Core levels after a step on α-cristobalite SiO₂(101) with 4.9 single silanols per nm²: first MCl₅ binds at O–H and loses Cl as HCl; and in this step NH₃ replaces the grafted group's Cl with NH₂, releasing HCl, changing the central atom M", "Core levels after a step on α-cristobalite SiO₂(101) with 4.9 single silanols per nm²: first a precursor of Mo binds at O–H and loses Cl as HCl; and in this step NH₃ replaces the grafted group's Cl with NH₂, releasing HCl, changing the rest of the precursor", "Core levels after a step on α-cristobalite SiO₂(101) with 4.9 single silanols per nm²: first MoCl₅ binds at O–H and loses Cl as HCl; and in this step HY replaces the grafted group's Cl with Y, releasing HCl, changing the molecule HY"], "slab": "The slab was cut from the bulk crystal, with two sheets of tetrahedra. Its lowest layers are held at the bulk's places, and their cut bonds are capped with H. Its top was annealed with the learned potential PET-MAD-S 1.6, and r²SCAN+rVV10 then chose among several forms. Here its cell has 64 O, 32 Si, 17 H, Mo, 3 Cl and N in all, on 1.63 nm², which makes 0.61 of the added species per nm².", "definition": "A binding energy is the energy that takes one electron out of that atom's core shell, with the other electrons relaxed and the nuclei held, as in the main line of an X-ray photoelectron spectrum (XPS). It counts from the clean face's vacuum level, with the substrate's own lines held where they are on the clean face, as spectra are aligned in practice. A measured spectrum counts from the sample's Fermi level, and so lies several eV lower, so it's the distances between the lines here, the substrate's included, that compare with one. A shift is this line less the other, so that a positive one is a higher binding energy. Its initial-state part is the change in the depth of the shell's Kohn–Sham level without a hole, and its final-state part is the rest, which is negative where the hole is better screened. Satellites, multiplets and vibrations are left out.", "method": "Plane-wave PAW DFT in VASP 6.6.1, in r²SCAN, HSE06 and PBEsol, all on that one structure, with a cutoff of 450 eV, real-space projectors, Gaussian smearing of 0.05 eV, the Γ point, and the Coulomb kernel cut off across the vacuum. The PAW files are O, Si_GW, H, Mo_sv, Cl_GW and N_GW. Each energy is the difference of two self-consistent total energies, with and without the hole (ΔSCF). The hole is spherical and has no spin, and the rest of the core is frozen. The runs are spin-polarised, with the total moment held at 1 μB. The electron leaves the slab. Our own classical correction turns the thin slab, with a hole in every cell, into a thick solid with one hole. It treats the hole as a charge in a layered dielectric (after Komsa and Pasquarello, Phys. Rev. Lett. 110, 095505, 2013), whose permittivity is the slab's own answer to a field in r²SCAN. With a hole the bands' fillings are held, with few or no empty bands, so VASP's warnings of too few bands and of their order are expected. The energy is minimised until a step gains under 3 meV, or for at most 21 steps (twice, if those still gain over 30), in PBEsol from the ground state's orbitals, and then in each other functional from the last one's. That aims at the state which grows out of the ground state, though where the hole pulls an empty level down, electrons can drift into it. Charges are Bader's, from critic2, and count the hole's own. They're only a rough guide to a shift, since a hole makes its atom's basin swell, and the border between two atoms of one element moves easily. So a species' gain of Bader electrons overstates what the hole draws from the slab, most of all where its atom is bonded to the surface. A bond here is a distance within about 0.4 Å of the sum of two covalent radii.", "scale": "", "known_errors": "Our lab check was on OH, water and small molecules on oxides, half of them on TiO₂. r²SCAN missed 14 measured shifts between two lines of one element in one sample by 0.30 eV on average, or 11% of their mean size (HSE06 by 0.31 eV and PBEsol by 0.29 eV), and by 1.1 at most, and had the right sign in 14 of the 14 of 0.2 eV or more. It missed 4 distances between lines of unlike elements by 0.34 eV on average, or 0.16% (HSE06 by 0.26 eV and PBEsol by 0.53 eV), and by 0.5 at most. That met our own marks. It had no case like this one, with such a species on this sort of substrate, so these values' errors may be larger. A transition metal's own line in a compound is less sure: r²SCAN missed 6 measured shifts of Ti, Cr, Fe and Co between gases by 0.45 eV on average, or 18% (HSE06 by 0.30 eV). The scale of Mo is set in a metallic crystal, and carries over to other materials less well. On such scales r²SCAN's binding energies of gases were off from measurements by -0.1 to +0.1 eV for Sn, -1.2 to -0.3 eV for Ti, -1.1 to -0.3 eV for Cr, +0.3 to +0.4 eV for Fe and +0.2 to +0.9 eV for Co (at most 0.3%), and no other element was tested. A distance between such a line and another element's has that error too, and shifts between like compounds should be surer. On the molecules by which we chose the PAW files, r²SCAN's shifts differed on average from those of all-electron PySCF, whose whole core relaxes, by 0.17 eV for Mo (3%; 4 molecules; 0.04 eV in the final-state part alone), 0.09 eV for Cl (3%; 7 molecules; 0.03 eV in the final-state part alone), 0.04 eV for N (1%; 8 molecules; 0.02 eV in the final-state part alone), 0.03 eV for O (2%; 8 molecules; 0.05 eV in the final-state part alone) and 0.18 eV for Si (7%; 6 molecules; 0.11 eV in the final-state part alone). In tests on a few insulators and semiconductors, a line moved by 0.03 eV on average and 0.16 at most with the holes twice as far apart, at the same coverage (21 holes, in PBEsol); by 0.03 eV on average and 0.10 at most with a thicker slab (9 holes, in PBEsol); by 0.01 eV on average and 0.08 at most with a finer k-mesh (15 holes, in PBEsol); by 0.03 eV on average and 0.13 at most with a cutoff of 600 eV and exact projectors (9 holes, in r²SCAN). Between our thin slabs of one compound, the distance of the substrate's own lines from each other varies by up to about 0.4 eV (0.7 in SrTiO₃). No shift of a surface species from a free molecule was checked against measurements, and such a one also has the error of the face's vacuum level. The lines are for this coverage, and include the field of the species in the other cells. In three PBEsol tests outside metals, a quarter of the coverage moved a line by 0.14 to 0.37 eV, or 14 to 27% of the species' change to the vacuum level. A line also depends on its structure: bonds 0.02 Å shorter moved one molecule's Hf 4f by 0.22 eV.", "substrate": {"about": "Its own lines are of a hole on one atom near the clean slab's middle, which is only 4 Å under its outermost atoms, moved by their initial-state shifts to the mean of that element's atoms there.", "binding_energy_eV": {"Si 2p3/2": {"r²SCAN": 108.64, "HSE06": 108.69, "PBEsol": 108.4}, "O 1s": {"r²SCAN": 537.97, "HSE06": 537.95, "PBEsol": 537.94}}, "electronic_permittivity_in_the_slab's_middle_in_r²SCAN": 2.2, "change_of_the_vacuum_level_from_the_clean_face's_in_r²SCAN_eV": 0.08}, "lines": [{"line": "Mo 3d5/2", "atom": "Mo1", "which_is": "Mo in Cl3H2MoN, bonded to N and 3 Cl, and to O of the surface", "atoms_like_it_with_itself": 1, "bond_lengths_ang": {"N": [1.92], "Cl": [2.28, 2.28, 2.41], "surface O": [1.8]}, "height_over_the_clean_face's_outermost_heavy_atom_ang": 1.3, "doubt": "The atom has a moment, so its measured line is split by the hole's spin, and this is only about the mean of those parts. The functionals differ by over 1 eV, which is far more than usual.", "binding_energy_eV": {"r²SCAN": 238.13, "HSE06": 238.81, "PBEsol": 237.61}, "shifts": [{"from": "free Mo(CO)6's Mo bonded to 6 C", "eV": {"r²SCAN": 3.28, "HSE06": 3.96, "PBEsol": 2.81}, "initial-state_part_in_r²SCAN_eV": 3.69, "final-state_part_in_r²SCAN_eV": -0.41}], "in_r²SCAN": {"bader_charge_without_and_with_the_hole_e": [2.22, 1.93], "species'_gain_of_bader_electrons_with_the_hole": 0.33, "moment_without_and_with_the_hole_muB": [0.88, 0.81], "correction_for_the_hole's_images_already_included_eV": 2.18}}, {"line": "Cl 2p3/2", "atom": "Cl2", "which_is": "Cl in Cl3H2MoN, bonded to Mo", "atoms_like_it_with_itself": 1, "bond_lengths_ang": {"Mo": [2.41]}, "hydrogen_bonds": ["accepted from O, 2.43 Å from the H", "accepted from O, 2.37 Å from the H"], "height_over_the_clean_face's_outermost_heavy_atom_ang": 2.1, "binding_energy_eV": {"r²SCAN": 204.54, "HSE06": 204.6, "PBEsol": 204.58}, "shifts": [{"from": "free HCl's Cl bonded to H", "eV": {"r²SCAN": -2.85, "HSE06": -2.79, "PBEsol": -2.81}, "initial-state_part_in_r²SCAN_eV": -0.43, "final-state_part_in_r²SCAN_eV": -2.42}], "in_r²SCAN": {"bader_charge_without_and_with_the_hole_e": [-0.59, 0.06], "species'_gain_of_bader_electrons_with_the_hole": 0.15, "correction_for_the_hole's_images_already_included_eV": 2.22}}, {"line": "Cl 2p3/2", "atom": "Cl3", "which_is": "Cl in Cl3H2MoN, bonded to Mo", "atoms_like_it_with_itself": 2, "bond_lengths_ang": {"Mo": [2.28]}, "height_over_the_clean_face's_outermost_heavy_atom_ang": 2.0, "binding_energy_eV": {"r²SCAN": 205.11, "HSE06": 205.17, "PBEsol": 205.11}, "shifts": [{"from": "free HCl's Cl bonded to H", "eV": {"r²SCAN": -2.28, "HSE06": -2.22, "PBEsol": -2.28}, "initial-state_part_in_r²SCAN_eV": 0.2, "final-state_part_in_r²SCAN_eV": -2.48}], "in_r²SCAN": {"bader_charge_without_and_with_the_hole_e": [-0.47, 0.11], "species'_gain_of_bader_electrons_with_the_hole": 0.17, "correction_for_the_hole's_images_already_included_eV": 2.22}}, {"line": "N 1s", "atom": "N4", "which_is": "N in Cl3H2MoN, bonded to 2 H and Mo", "atoms_like_it_with_itself": 1, "bond_lengths_ang": {"H": [1.01, 1.02], "Mo": [1.92]}, "height_over_the_clean_face's_outermost_heavy_atom_ang": 1.3, "binding_energy_eV": {"r²SCAN": 404.45, "HSE06": 404.52, "PBEsol": 404.44}, "shifts": [{"from": "free NH3's N bonded to 3 H", "eV": {"r²SCAN": -1.07, "HSE06": -1.0, "PBEsol": -1.08}, "initial-state_part_in_r²SCAN_eV": 1.94, "final-state_part_in_r²SCAN_eV": -3.01}], "in_r²SCAN": {"bader_charge_without_and_with_the_hole_e": [-1.2, -1.24], "species'_gain_of_bader_electrons_with_the_hole": 0.18, "correction_for_the_hole's_images_already_included_eV": 2.18}}, {"line": "O 1s", "atom": "O5", "which_is": "surface O bonded to Si, and to Mo of the species", "atoms_like_it_with_itself": 1, "bond_lengths_ang": {"Si": [1.66], "species Mo": [1.8]}, "height_over_the_clean_face's_outermost_heavy_atom_ang": -0.5, "binding_energy_eV": {"r²SCAN": 538.35, "HSE06": 538.34, "PBEsol": 538.34}, "shifts": [{"from": "the substrate's own line", "eV": {"r²SCAN": 0.37, "HSE06": 0.39, "PBEsol": 0.4}, "initial-state_part_in_r²SCAN_eV": 1.55, "final-state_part_in_r²SCAN_eV": -1.18}], "in_r²SCAN": {"bader_charge_without_and_with_the_hole_e": [-1.24, -0.78], "correction_for_the_hole's_images_already_included_eV": 2.12}}], "agreement_of_the_functionals": {"shifts_whose_sign_they_agree_on": 5, "shifts_whose_sign_they_disagree_on": 0, "their_mean_span": "0.27 eV, or 14% of the shifts' mean size"}, "clean_face's_top_atoms'_binding_energies_in_r²SCAN_eV": ["O bonded to H and Si, 0.3 Å deep: 538.52", "O bonded to 2 Si, 1.3 Å deep: 538.13", "O bonded to 2 Si, 1.9 Å deep: 538.04", "O bonded to 2 Si, 2.9 Å deep: 537.98"], "structure": {"about": "In Å, with z along the outward normal. The atoms with lines are numbered, and the rest of the species and the slab's nearest atoms follow.", "cell_ang": [[12.857, 0.0, 0.0], [-2.052, 12.692, 0.0], [0.0, 0.0, 21.0]], "atoms": ["Mo1 0.00 0.00 0.00", "Cl2 1.51 1.70 0.79", "Cl3 -1.72 1.29 0.75", "N4 -1.27 -1.43 -0.01", "O5 0.31 0.29 -1.75", "Cl 1.47 -1.54 0.80", "H -2.28 -1.30 0.02", "H -1.01 -2.41 0.09", "Si 0.19 -0.42 -3.25", "H 0.56 3.34 -0.64", "H 3.36 0.87 -0.53", "O 0.80 0.67 -4.24", "O 1.06 -1.77 -3.19", "O -1.33 -0.80 -3.55", "H -2.44 3.32 -1.17", "O -3.78 -0.92 -2.60", "Si 1.56 2.11 -4.15", "O 2.72 2.09 -3.03", "H 3.88 -2.03 -1.38", "O -0.07 3.83 -1.18", "O -0.08 -4.11 -2.60", "O -5.17 -2.50 -1.13", "O 3.85 0.45 -1.25", "O -2.63 1.41 -3.19", "O -3.30 3.45 -1.60", "O 0.52 3.27 -3.74"]}, "run_times": ["the ground state of a slab in VASP, in PBEsol and then r²SCAN and then HSE06, with its answer to a field (118 atoms): 3,141 s on 16 vCPUs (AMD EPYC).", "a core hole of a slab in VASP, in PBEsol and then r²SCAN and then HSE06, 5 runs (118 atoms): 1,321 to 1,971 s each on 16 vCPUs (AMD EPYC, Intel Xeon)."]}